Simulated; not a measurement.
{"formula": "Mg4SnGe", "space_group": "R-3m", "property": "infrared spectrum", "method": {"name": "r²SCAN, from the harmonic vibrations at Γ and the Born charges", "program": "dft", "known_error": "In our tests of r²SCAN on 200 measured infrared and Raman lines of 41 crystals, half of the frequencies were within 1.6% and nine in ten within 7%, soft ones worst, but no intensity was compared with a measurement."}, "notes": ["By symmetry, the optical modes are 2A1g + 2Eg, seen in Raman spectra alone; and 3A2u + 3Eu, seen in infrared spectra alone.", "Only a few kinds of bond are examined in naming a mode's motion, so it may also stretch others.", "The lines are at their harmonic, transverse frequencies. Stability away from Γ wasn't calculated. Intensities are areas, averaged over directions and for a mole of the formula as it's written. A relative one has the largest as 100, and is null where symmetry forbids the line. Brackets give the direction of the field that is absorbed. Only the main shares of the kinetic energy are given.", "The remaining notes are on the crystal's structure and ground state.", "With spin–orbit coupling a gap in r²SCAN is usually too narrow, so it needn't be nearer the real one than the gap without."], "caution": "Some of these results are doubtful; see the notes after them.", "structure": {"cell": {"a": 4.647, "c": 22.73}, "sites": [["Mg", "6c", 0, 0, 0.1279], ["Mg", "6c", 0, 0, 0.3785], ["Sn", "3a", 0, 0, 0], ["Ge", "3b", 0, 0, 0.5]], "relaxed_in": "r²SCAN", "starting_structure": "a calculated one from the Alexandria database"}, "values": {"infrared_active_lines": 6, "strongest_line_cm-1": null}, "ground_state": {"method": "r²SCAN", "program": "dft", "energy_above_hull_meV_per_atom": 18, "magnetic_order": "none"}, "notes_on_the_results": {"notes": ["In r²SCAN the gap is only 0.20 eV, under the 0.3 eV that we ask of an infrared spectrum. So the spectrum's numbers are only as calculated, and none but the number of lines counts as a value.", "The Born charges, as means over directions and each element's atoms, are 1.80 for Mg, −3.57 for Sn and −3.64 for Ge.", "Spin–orbit coupling more than halves the gap in r²SCAN, so these values, which leave it out, may be far off.", "The remaining notes are on the crystal's structure and ground state.", "In r²SCAN, a gap as narrow as this crystal's is often half the real one, or less."]}, "run_times": {"this_property": ["r²SCAN DFPT Γ-point phonons, permittivity and Born charges with their ground state (6 atoms, 256 k-points, further k-points of its own for the field's response): 2.4 min on 16 vCPUs (Intel Xeon)."]}}